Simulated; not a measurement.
{"formula": "NiO2", "space_group": "P6_3mc", "property": "Raman spectrum", "method": {"name": "harmonic modes at Γ, from force constants by displacements in r²SCAN+U+rVV10, and Born charges by perturbation theory in r²SCAN+U, and Raman tensors by perturbation theory in r²SCAN, with Placzek's formula for a powder's areas at 532 nm and 300 K, off resonance", "program": "The DFT code, with our own scripts for the modes, their symmetries and their areas", "known_error": "In our tests on 40 insulators, half of 110 measured Raman lines were met within 1.4%, and nine in ten within 7%; the line of largest area was the one that is measured strongest in 8 of 10 crystals (whose spectra we took from memory), and no efficiency was set against a measured one."}, "notes": ["Strongest means of largest area. Widths aren't calculated, and a narrow line may stand taller.", "Only a few kinds of bond are examined in naming a mode's motion, so it may also stretch others.", "Polar modes are given at their transverse frequencies, with only the Raman area that is scattered within about 15 cm⁻¹ of those. Their longitudinal and oblique waves scatter at other frequencies, and are left out of the lines, the total and the shares.", "Stability away from Γ wasn't calculated.", "The remaining notes are on the crystal's structure and ground state.", "In a compound of low-spin Fe, Co or Ni without moments, the gap in r²SCAN+U+rVV10 can be too wide as well as too narrow."], "caution": "Some of these results are doubtful; see the notes after them.", "structure": {"cell": {"a": 2.77, "c": 8.703}, "sites": [["Ni", "2b", "1/3", "2/3", 0], ["O", "2a", 0, 0, 0.1085], ["O", "2b", "1/3", "2/3", 0.3916]], "relaxed_in": "r²SCAN+U+rVV10 (U = 2.4 eV on Ni)", "starting_structure": "a calculated one from the Alexandria database"}, "values": {"lines_allowed_by_symmetry": 7, "strongest_line_cm-1": 604, "strongest_line_percent_of_area": 54, "strongest_line_efficiency_1e-9_per_cm_per_sr": 3700, "total_efficiency_1e-9_per_cm_per_sr": 6800, "lines": [{"frequency_cm-1": 39, "symmetry": "E2", "area_percent_of_strongest": null, "kinetic_energy_and_motion": "Ni 65%, O 35%"}, {"frequency_cm-1": 543, "symmetry": "E2", "area_percent_of_strongest": 40, "kinetic_energy_and_motion": "O 100%"}, {"frequency_cm-1": 545, "symmetry": "E1", "area_percent_of_strongest": 46, "kinetic_energy_and_motion": "O 100%"}, {"frequency_cm-1": 601, "symmetry": "E1", "area_percent_of_strongest": "<1", "kinetic_energy_and_motion": "O 65%, Ni 35%; stretches Ni–O"}, {"frequency_cm-1": 604, "symmetry": "A1", "area_percent_of_strongest": 100, "kinetic_energy_and_motion": "O 100%"}, {"frequency_cm-1": 606, "symmetry": "E2", "area_percent_of_strongest": "<1", "kinetic_energy_and_motion": "O 65%, Ni 35%; stretches Ni–O"}, {"frequency_cm-1": 692, "symmetry": "A1", "area_percent_of_strongest": "<1", "kinetic_energy_and_motion": "O 65%, Ni 35%"}], "optical_modes_by_where_symmetry_allows_them": {"Raman": "3E2", "Raman and infrared": "2A1 + 2E1", "neither Raman nor infrared": "3B1"}, "mean_electronic_permittivity": 9.7}, "ground_state": {"method": "r²SCAN+U+rVV10", "program": "dft", "energy_above_hull_meV_per_atom": 155, "magnetic_order": "none"}, "notes_on_the_results": {"notes": ["Its lines under 50 cm⁻¹ aren't counted among the strongest, in the shares or in the efficiencies. They lie close to the laser's own line, and their areas go nearly as the inverse square of an unsure frequency. As calculated, and in percent of the strongest line above 50 cm⁻¹, the area is 24 at 39 cm⁻¹.", "In the vibration at 604 cm⁻¹, with the largest move of an atom taken as 0.1 Å, the first-order changes of length include +0.05 Å for Ni–O (1.86 Å long).", "For the three strongest lines above 50 cm⁻¹, the sites with at least 15% of the kinetic energy are: O1 (51%) and O2 (49%) in the A1 line at 604 cm⁻¹; O1 (53%) and O2 (47%) in the E1 line at 545 cm⁻¹; O1 (51%) and O2 (49%) in the E2 line at 543 cm⁻¹. An element's sites are numbered in the structure's order.", "With a least direct gap of only 1.53 eV in r²SCAN, the Raman strengths are rough, and in our test a gap of 1.2 eV gave ZnO the wrong strongest line. They grow fast as a gap narrows, so any error in the gap shows in them, and a laser of 2.33 eV that is near the real gap, or above it, gives other strengths, by resonance."]}, "run_times": {"this_property": ["r²SCAN+U+rVV10 finite-difference Γ-point phonons with their ground state (6 atoms, 300 k-points): 10 s on 16 vCPUs (AMD EPYC).", "r²SCAN+U DFPT permittivity and Born charges with their ground state (6 atoms, 300 k-points, further k-points of its own for the field's response): 37 s on 4 vCPUs (AMD EPYC).", "r²SCAN DFPT Raman tensors and χ⁽²⁾ with their ground state (6 atoms, 192 k-points, 484-point k-mesh for the density and further k-points of its own for the field's response): 30 s on 16 vCPUs (AMD EPYC).", "r²SCAN single point, 2 runs (6 atoms): 5 s (192 k-points) and 7 s (845 k-points) on 4 vCPUs (AMD EPYC).", "r²SCAN single point with band energies, 2 runs (6 atoms, 845 k-points): 7 s (bands at 21 k-points) and 11 s (bands at 103 k-points) on 4 vCPUs (AMD EPYC).", "Together these used 15 vCPU-minutes."]}}